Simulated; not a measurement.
{"property": "adsorption energy", "adsorbate": "H2S", "adsorbate_name": "hydrogen sulfide", "adsorbate_formula": "H2S", "surface": "bare monoclinic ZrO₂(001)", "series": ["Adsorption of the hydrides of Si, P, S and Cl on bare monoclinic ZrO₂(001), changing the element", "Adsorption of H2S on monoclinic ZrO₂(001), changing how the surface is ended"], "definition": "The energy of the slab with one adsorbate, less those of the relaxed clean slab and the free adsorbate, so that a negative one means binding. It has no zero-point, thermal or spin–orbit term.", "method": "Plane-wave PAW DFT, with a dipole correction and Gaussian smearing of 0.01 eV, extrapolated to none. r²SCAN+rVV10 relaxed the slabs at a cutoff of 570 eV with the Γ point. rev-vdW-DF2, RPBE-D3, HSE06-D3 and ωB97M-V are self-consistent single points on those structures, at 510 eV (570 for ωB97M-V). D3 is the dftd3 library's, with zero damping for RPBE and Becke–Johnson damping for HSE06. The free adsorbate is in a box, at Γ. The DFT code's cutoffs are the middle of a smooth edge, and its single points have its search for lower electronic states. The slab's runs have no spin, and that with the adsorbate was tested for a magnetic state.", "slab": "The slab was cut from the bulk crystal, with 4 trilayers, of which the lowest is held. Its back is bare and relaxed. Its cell has 64 O and 32 Zr, and one adsorbate on one side, which is 0.93 per nm².", "search": "The learned potential PET-MAD with D3 proposed poses from 80 starts and 24 further moves, and a second search proposed other sites for a product. DFT took a few steps in 13 trials, and went on to relax 6. The search was for the whole molecule, and didn't look for its reactions, whose products may lie much lower. Starts were put in contact, so a barrier may lie between the gas and a structure here.", "known_errors": "Against 25 measured energies of small molecules on bare MgO, TiO₂ and ZnO, r²SCAN+rVV10 passed our check. It missed them by 0.12 eV on average (20% of their mean), always binding too strongly, and changes between like cases by 0.08 eV (23%). The other methods' errors in the energies were 9% in rev-vdW-DF2, 17% in RPBE-D3, 24% in HSE06-D3 and 19% in ωB97M-V. None of those adsorbates had S, so this case counts as unchecked. In 76 adsorptions of molecules on silicon and, less often, its oxide and nitride, mostly weak ones, the mean differences from our values corrected to CCSD(T) were 8% (0.05 eV) for r²SCAN+rVV10, 10% for rev-vdW-DF2, 12% for ωB97M-V, 15% for RPBE-D3 and 17% for HSE06-D3. In 70 random cases, two searches that were at least as thorough as this one differed by over 0.05 eV in five (by up to 1.2 eV, or about 50%), and in a sixth only one of them found a minimum with the molecule whole. So a lower structure is missed in a few per cent or more. In 25 cases, 1.3 to 2 times the area moved the energy by 0.02 eV on average (1%), and 0.19 at most. In 27 cases on nine crystalline faces, a slab half as thick again moved it by 0.01 eV on average (1%) and 0.08 at most, but on rutile TiO₂(110) the thickness moved it by up to 0.3 eV (12%).", "notes": ["The energies here count from a higher, metastable form."], "adsorption_energy_eV": {"r²SCAN+rVV10": -0.99, "rev-vdW-DF2": -0.86, "RPBE-D3": -0.73, "HSE06-D3": -1.04, "ωB97M-V": -0.94}, "agreement": "The 5 functionals agree on the sign. They span 0.31 eV, or 31% of r²SCAN+rVV10's value.", "lower_product_from_another_start": {"about": "So in r²SCAN+rVV10 the whole adsorbate is at best metastable. The barrier to this wasn't calculated and may be high, and other products may lie lower.", "binding": "It is split into SH (bonded to the surface's Zr) and H (bonded to the surface's O). Within the adsorbate 1 S–H bond opened. Within the slab 3 Zr–O bonds opened and 4 Zr–O bonds formed.", "energy_from_the_same_zero_eV": {"r²SCAN+rVV10": -2.45, "rev-vdW-DF2": -2.06, "RPBE-D3": -1.68, "HSE06-D3": -2.74, "ωB97M-V": -2.57}}, "log10_of_the_desorption_rate_per_s": {"about": "Only an estimate, which takes the binding energy for the barrier. Its prefactor of 1e15 per second is assumed, and could be off by two or three powers of ten. Each 0.1 eV of error in the energy is about another, and r²SCAN+rVV10 mostly binds too strongly, so the true rate is probably higher, and may lie outside the range. A reaction may come first.", "150 °C": {"r²SCAN+rVV10": 3, "range_over_the_functionals": [3, 6]}, "300 °C": {"r²SCAN+rVV10": 6, "range_over_the_functionals": [6, 9]}}, "in_r²SCAN+rVV10": {"geometry": {"about": "A bond here is a distance within 0.4 Å of the sum of two covalent radii, or 0.3 Å with H.", "binding": "Its S is bonded to 1 Zr of the surface. It donates 2 hydrogen bonds.", "bonds_to_the_surface": {"adsorbate S (which had bonds to 2 H) to surface Zr (which had bonds to 5 O)": {"ang": [2.8], "bond_index_ICOBI": [0.37]}}, "hydrogen_bonds_ang": [{"adsorbate S–H···O": 1.92}, {"adsorbate S–H···O": 2.3}], "height_of_its_lowest_S_over_the_outermost_O_ang": 1.7, "its_most_changed_bonds_free_and_adsorbed_ang": {"S–H": [[1.341, 1.371], [1.341, 1.352]]}, "angles_free_and_adsorbed_deg": {"at its bonded S": [[91.9], [93.6]]}, "largest_move_in_the_slab_but_for_H_ang": {"O": 0.12}, "shortest_distance_to_its_periodic_images_ang": 8.92}, "parts_of_the_energy_eV": {"straining_the_slab": 0.14, "straining_the_adsorbate": 0.02, "joining_the_two_in_those_shapes": -1.15}, "rVV10's_term_within_the_whole_eV": -0.19, "bader_charges_e": {"net_on_the_adsorbate's_atoms": 0.05, "at_its_closest_bonds_before_and_after": {"adsorbate S (which had bonds to 2 H)": [0.06, -0.16], "surface Zr (which had bonds to 5 O)": [2.61, 2.61]}}, "dipole_of_the_free_adsorbate_debye": 1.01, "shift_of_the_vacuum_level_on_adsorption_eV": -0.29, "vibrations": {"about": "Harmonic and unscaled. The slab is fixed but for atoms bonded to the adsorbate (unless 6.5 or more times as heavy as their partner), so some modes are partly the slab's. The zero-point change is with all of it fixed. The adsorbed list has only modes with over 12% of their kinetic energy on the adsorbate. Modes against the surface are rough, and those under 100 cm⁻¹ aren't listed.", "free_per_cm": [2717, 2702, 1202], "adsorbed_per_cm": [2601, 2341, 1226, 604, 467, 364, 156, 101], "change_of_zero_point_energy_on_adsorption_eV": 0.08}, "other_relaxed_structures": [{"binding": "Its S is bonded to 2 Zr of the surface.", "closest_bonds": ["adsorbate S (which had bonds to 2 H) to surface Zr (which had bonds to 5 O), 2.97 Å", "adsorbate S (which had bonds to 2 H) to surface Zr (which had bonds to 6 O), 3.07 Å"], "energy_from_the_same_zero_eV": -0.86}], "structure": {"about": "In Å, from the slab's nearest atom, with z along the outward normal.", "cell_ang": [[10.255, 0.0, 0.0], [0.0, 10.464, 0.0], [0.0, 0.0, 27.0]], "adsorbate": ["S 0.44 2.76 1.55", "H -0.91 2.90 1.47", "H 0.40 1.43 1.22"], "nearest_atoms_of_the_slab": ["O 0.00 0.00 0.00", "O -2.40 2.68 -0.26", "Zr 1.21 3.96 -0.85", "Zr -1.18 1.34 -1.12", "O -0.01 5.35 -0.03", "O 2.86 2.69 -0.32", "O 0.39 2.45 -2.01", "Zr 1.24 -1.27 -0.93", "O 2.51 0.01 -1.71", "Zr -3.92 3.99 -0.93"]}}, "orbital_levels_from_the_vacuum_eV": {"about": "A thin slab's edges differ from a thick crystal's, and may be those of either face. An empty level within 1.2 eV of the vacuum is left out.", "r²SCAN+rVV10": {"clean_slab_over_the_whole_zone": {"highest_filled": -7.34, "lowest_empty": -3.36}, "free_adsorbate": {"highest_filled": -6.54}, "with_the_adsorbate_on_the_mesh": {"highest_filled": -7.06, "lowest_empty": -3.07, "shares_of_those_on_the_adsorbate": [0.0, 0.0]}}, "HSE06": {"clean_slab_over_the_whole_zone": {"highest_filled": -8.05, "lowest_empty": -2.99}, "free_adsorbate": {"highest_filled": -7.17}, "with_the_adsorbate_on_the_mesh": {"highest_filled": -7.77, "lowest_empty": -2.69, "shares_of_those_on_the_adsorbate": [0.0, 0.0]}}}, "runs_below": "They are those on the slab with its adsorbate, and any that ran out of memory. The references' had like inputs, and are left out with their warnings. The first steps were stopped after six on purpose, which the DFT code can call a failure.", "run_times": ["search for poses with the learned potential PET-MAD-S 1.6.0 and D3 (99 atoms): 436 s on 16 vCPUs (Intel Xeon).", "r²SCAN+rVV10 first steps from several poses in the DFT code, 4 runs (99 atoms): 134 to 321 s each on 8 vCPUs (AMD EPYC).", "r²SCAN+rVV10 relaxation, 5 runs (99 atoms): 32 to 99 s each on 8 vCPUs (AMD EPYC).", "relaxations with a learned potential, and not DFT (99 atoms): 20 s on one shared H100.", "r²SCAN+rVV10 forces at displaced structures, for vibrations, in the DFT code (99 atoms): 711 s on 8 vCPUs (AMD EPYC).", "r²SCAN+rVV10 single point, 3 runs (99 atoms): 171 to 216 s each on 8 vCPUs (AMD EPYC).", "rev-vdW-DF2 and RPBE single points, 2 runs (99 atoms): 49 to 54 s each on 8 vCPUs (Intel Xeon).", "HSE06 single point, 2 runs (99 atoms): 13 to 16 s each on one H200.", "ωB97M-V single point, 2 runs (99 atoms): 23 to 24 s each on one H200."]}